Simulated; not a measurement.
{"series": "surface segregation, as the face changes (dopant: B; its sublattice: C sites; crystal: 4H-SiC; cover: H)", "what_changes": "the face", "about": "These values are gathered from the members' own records, and the series may have further members that aren't given here. A pair of members is compared in the methods that have both. The methods disagree on it if two put it in opposite orders, each by more than any stated margin, and it's otherwise too close to tell if one is within that margin. Signs are counted likewise. A percentage is null where the mean size is within the margin. Agreement between methods doesn't show that they're right.", "quantities": [{"quantity": "the segregation energy from a deep layer to the lowest site in the outermost layer of the atoms that it replaces, with any cover left in place, in eV", "methods_and_checks": ["Plane-wave PAW DFT on slabs in the DFT code, with no zero-point terms. The structures were relaxed with r²SCAN+rVV10, and any other method is a single point on those. This sort of step missed our check against measurements. Against 6 measured segregation enthalpies on Si(001) and Ge(001), r²SCAN+rVV10 was off by 0.29 eV on average (53% of their mean size), and too low in 4. On the same structures the error was 0.30 eV (53%) in HSE06-D3(BJ), 0.26 eV (47%) in rev-vdW-DF2, 0.28 eV (51%) in RPBE. Of 9 differences over 0.3 eV between those cases, r²SCAN+rVV10 had the right sign in 8, and was off by 0.39 eV (72%) on average. The references are all one laboratory's, from growth that may not have reached equilibrium, and no compound was checked. RPBE has no dispersion term, so can put a state that dispersion binds, as it does a large adsorbed molecule, far too high. The methods' agreement is therefore also counted without it. "], "members": [{"member": "(000-1)", "r²SCAN+rVV10": -0.32, "HSE06-D3(BJ)": -0.36, "rev-vdW-DF2": -0.24, "RPBE": -0.2}, {"member": "(0001)", "r²SCAN+rVV10": -0.06, "HSE06-D3(BJ)": -0.07, "rev-vdW-DF2": -0.02, "RPBE": -0.01}, {"member": "(11-20)", "r²SCAN+rVV10": -0.26, "HSE06-D3(BJ)": -0.3, "rev-vdW-DF2": -0.17, "RPBE": -0.11}], "agreement": {"margin": 0.03, "all methods but RPBE": {"on_each_member's_sign": {"agree": 2, "disagree": 0, "too_close_to_tell": 1}, "on_each_pair's_order": {"agree": 3, "disagree": 0}}, "all methods": {"on_each_member's_sign": {"agree": 2, "disagree": 0, "too_close_to_tell": 1}, "on_each_pair's_order": {"agree": 3, "disagree": 0}}, "HSE06-D3(BJ) against r²SCAN+rVV10": {"on_each_member's_sign": {"agree": 3, "disagree": 0}, "on_each_pair's_order": {"agree": 3, "disagree": 0}, "mean_difference": -0.03, "mean_absolute_difference_as_percent_of_the_mean_size": 14.1, "mean_absolute_difference_in_changes_between_members_as_percent_of_their_mean_size": 11.5}, "rev-vdW-DF2 against r²SCAN+rVV10": {"on_each_member's_sign": {"agree": 2, "disagree": 0, "too_close_to_tell": 1}, "on_each_pair's_order": {"agree": 3, "disagree": 0}, "mean_difference": 0.07, "mean_absolute_difference_as_percent_of_the_mean_size": 32.8, "mean_absolute_difference_in_changes_between_members_as_percent_of_their_mean_size": 19.2}, "RPBE against r²SCAN+rVV10": {"on_each_member's_sign": {"agree": 2, "disagree": 0, "too_close_to_tell": 1}, "on_each_pair's_order": {"agree": 3, "disagree": 0}, "mean_difference": 0.107, "mean_absolute_difference_as_percent_of_the_mean_size": 50.0, "mean_absolute_difference_in_changes_between_members_as_percent_of_their_mean_size": 38.5}}}, {"quantity": "the segregation energy from a deep layer to the lowest site in the second outermost layer of the atoms that it replaces, with any cover left in place, in eV", "methods_and_checks": ["Plane-wave PAW DFT on slabs in the DFT code, with no zero-point terms. The structures were relaxed with r²SCAN+rVV10, and any other method is a single point on those. This sort of step missed our check against measurements. Against 6 measured segregation enthalpies on Si(001) and Ge(001), r²SCAN+rVV10 was off by 0.29 eV on average (53% of their mean size), and too low in 4. On the same structures the error was 0.30 eV (53%) in HSE06-D3(BJ), 0.26 eV (47%) in rev-vdW-DF2, 0.28 eV (51%) in RPBE. Of 9 differences over 0.3 eV between those cases, r²SCAN+rVV10 had the right sign in 8, and was off by 0.39 eV (72%) on average. The references are all one laboratory's, from growth that may not have reached equilibrium, and no compound was checked. RPBE has no dispersion term, so can put a state that dispersion binds, as it does a large adsorbed molecule, far too high. The methods' agreement is therefore also counted without it. "], "members": [{"member": "(000-1)", "r²SCAN+rVV10": -0.03, "HSE06-D3(BJ)": -0.06, "rev-vdW-DF2": -0.02, "RPBE": -0.02}, {"member": "(0001)", "r²SCAN+rVV10": 0.04, "HSE06-D3(BJ)": 0.02, "rev-vdW-DF2": 0.05, "RPBE": 0.05}, {"member": "(11-20)", "r²SCAN+rVV10": -0.05, "HSE06-D3(BJ)": -0.09, "rev-vdW-DF2": -0.01, "RPBE": -0.01}], "agreement": {"margin": 0.03, "all methods but RPBE": {"on_each_member's_sign": {"agree": 0, "disagree": 0, "too_close_to_tell": 3}, "on_each_pair's_order": {"agree": 2, "disagree": 0, "too_close_to_tell": 1}}, "all methods": {"on_each_member's_sign": {"agree": 0, "disagree": 0, "too_close_to_tell": 3}, "on_each_pair's_order": {"agree": 2, "disagree": 0, "too_close_to_tell": 1}}, "HSE06-D3(BJ) against r²SCAN+rVV10": {"on_each_member's_sign": {"agree": 1, "disagree": 0, "too_close_to_tell": 2}, "on_each_pair's_order": {"agree": 2, "disagree": 0, "too_close_to_tell": 1}, "mean_difference": -0.03, "mean_absolute_difference_as_percent_of_the_mean_size": 75.0, "mean_absolute_difference_in_changes_between_members_as_percent_of_their_mean_size": 22.2}, "rev-vdW-DF2 against r²SCAN+rVV10": {"on_each_member's_sign": {"agree": 1, "disagree": 0, "too_close_to_tell": 2}, "on_each_pair's_order": {"agree": 2, "disagree": 0, "too_close_to_tell": 1}, "mean_difference": 0.02, "mean_absolute_difference_as_percent_of_the_mean_size": 50.0, "mean_absolute_difference_in_changes_between_members_as_percent_of_their_mean_size": 33.3}, "RPBE against r²SCAN+rVV10": {"on_each_member's_sign": {"agree": 1, "disagree": 0, "too_close_to_tell": 2}, "on_each_pair's_order": {"agree": 2, "disagree": 0, "too_close_to_tell": 1}, "mean_difference": 0.02, "mean_absolute_difference_as_percent_of_the_mean_size": 50.0, "mean_absolute_difference_in_changes_between_members_as_percent_of_their_mean_size": 33.3}}}, {"quantity": "the segregation energy from a deep layer to a bare top site, whose covering atom goes to the gas as half a molecule, in eV", "methods_and_checks": ["Plane-wave PAW DFT on slabs in the DFT code, with no zero-point terms. The structures were relaxed with r²SCAN+rVV10, and any other method is a single point on those. This sort of step missed our check against measurements. Against 6 measured segregation enthalpies on Si(001) and Ge(001), r²SCAN+rVV10 was off by 0.29 eV on average (53% of their mean size), and too low in 4. On the same structures the error was 0.30 eV (53%) in HSE06-D3(BJ), 0.26 eV (47%) in rev-vdW-DF2, 0.28 eV (51%) in RPBE. Of 9 differences over 0.3 eV between those cases, r²SCAN+rVV10 had the right sign in 8, and was off by 0.39 eV (72%) on average. The references are all one laboratory's, from growth that may not have reached equilibrium, and no compound was checked. RPBE has no dispersion term, so can put a state that dispersion binds, as it does a large adsorbed molecule, far too high. The methods' agreement is therefore also counted without it. "], "members": [{"member": "(000-1)", "r²SCAN+rVV10": 0.74, "HSE06-D3(BJ)": 0.56, "rev-vdW-DF2": 0.79, "RPBE": 0.8}, {"member": "(11-20)", "r²SCAN+rVV10": 0.27, "HSE06-D3(BJ)": 0.17, "rev-vdW-DF2": 0.27, "RPBE": 0.26}], "agreement": {"margin": 0.03, "all methods but RPBE": {"on_each_member's_sign": {"agree": 2, "disagree": 0}, "on_each_pair's_order": {"agree": 1, "disagree": 0}}, "all methods": {"on_each_member's_sign": {"agree": 2, "disagree": 0}, "on_each_pair's_order": {"agree": 1, "disagree": 0}}, "HSE06-D3(BJ) against r²SCAN+rVV10": {"on_each_member's_sign": {"agree": 2, "disagree": 0}, "on_each_pair's_order": {"agree": 1, "disagree": 0}, "mean_difference": -0.14, "mean_absolute_difference_as_percent_of_the_mean_size": 27.7, "mean_absolute_difference_in_changes_between_members_as_percent_of_their_mean_size": 17.0}, "rev-vdW-DF2 against r²SCAN+rVV10": {"on_each_member's_sign": {"agree": 2, "disagree": 0}, "on_each_pair's_order": {"agree": 1, "disagree": 0}, "mean_difference": 0.025, "mean_absolute_difference_as_percent_of_the_mean_size": 5.0, "mean_absolute_difference_in_changes_between_members_as_percent_of_their_mean_size": 10.6}, "RPBE against r²SCAN+rVV10": {"on_each_member's_sign": {"agree": 2, "disagree": 0}, "on_each_pair's_order": {"agree": 1, "disagree": 0}, "mean_difference": 0.025, "mean_absolute_difference_as_percent_of_the_mean_size": 6.9, "mean_absolute_difference_in_changes_between_members_as_percent_of_their_mean_size": 14.9}}}]}